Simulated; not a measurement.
{"formula": "PaVSiO6", "space_group": "P312", "property": "Bader charges", "method": {"name": "r²SCAN, with Bader's analysis of the density", "program": "our DFT code", "known_error": "In our tests on over 100 crystals, our DFT code's and VASP's mean charges of an element differed by 0.01 e in the median, and by about 0.3 e at most, in perchlorates, where our DFT code's match a calculation with all the electrons."}, "notes": ["A Bader charge is not an oxidation state: in a salt it's usually smaller, and in an alloy it also counts how the atoms share the space.", "Our own script averages the atoms' charges, and gives any maximum of the density on a bond between two like atoms of a non-metal or metalloid to those atoms.", "The values leave out spin–orbit coupling.", "The remaining notes are on the crystal's structure and ground state.", "Few compounds of Pa have been made, so a missing competing phase is likelier than usual.", "r²SCAN can choose the wrong magnetic order, or give one to a crystal that really has none."], "caution": "The crystal's structure or ground state is in some doubt; see the notes after the results.", "values": {"mean_charges_e": {"Pa": 3.07, "V": 1.97, "Si": 3.32, "O": -1.39}, "mean_basin_volumes_Å3": {"Pa": 15.7, "V": 7.5, "Si": 2.6, "O": 12.2}}, "structure": {"cell": {"a": 4.931, "c": 4.697}, "sites": [["Pa", "1a", 0, 0, 0], ["V", "1d", "1/3", "2/3", 0.5], ["Si", "1f", "2/3", "1/3", 0.5], ["O", "6l", 0.371, 0.0293, 0.7164]], "relaxed_in": "r²SCAN", "starting_structure": "a calculated one from the Alexandria database"}, "ground_state": {"method": "r²SCAN", "program": "our DFT code", "energy_above_hull_meV_per_atom": 95, "magnetic_order": "antiferromagnetic"}, "notes_on_the_results": {"notes": ["The remaining notes are on the crystal's structure and ground state.", "Without a U, the gap in r²SCAN of a compound with moments on an open d shell can be several times too narrow."]}, "run_times": {"this_property": ["Our DFT code, r²SCAN single point with Bader charges (36 atoms, 128 k-points, spin-polarised): 4.5 min on 16 vCPUs (Intel Xeon)."]}}